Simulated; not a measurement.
{"formula": "TlMo2O2Cl7", "space_group": "P-1", "property": "altermagnetism and spin splitting", "method": {"name": "r²SCAN+U+rVV10 (U = 2.7 eV on Mo)", "program": "dft", "known_error": "Its classing of a given order agreed with a second analysis for all 137 antiferromagnets in our tests, so it is as sure as the calculated order and structure."}, "notes": ["The values leave out spin–orbit coupling.", "The remaining notes are on the crystal's structure and ground state.", "r²SCAN+U+rVV10 can choose the wrong magnetic order, or give one to a crystal that really has none.", "A U can give moments to a compound with one d electron that really has none, as it does the metal SrVO₃, and VO₂, whose ions really pair."], "caution": "The crystal's structure or ground state is in some doubt; see the notes after the results.", "values": {"is_altermagnet": false, "largest_spin_moment_within_a_sphere_μB": 0.4}, "structure": {"cell": {"a": 6.85, "b": 9.116, "c": 9.927, "alpha": 105.28, "beta": 90.28, "gamma": 107.77}, "sites": [["Tl", "2i", 0.2298, 0.2592, 0.4366], ["Mo", "2i", 0.218, 0.6414, 0.2885], ["Mo", "2i", 0.3609, 0.1288, 0.9066], ["O", "2i", 0.0057, 0.4886, 0.231], ["O", "2i", 0.243, 0.2651, 0.9404], ["Cl", "2i", 0.0785, 0.8564, 0.3438], ["Cl", "2i", 0.0908, 0.8898, 0.845], ["Cl", "2i", 0.2483, 0.6604, 0.5291], ["Cl", "2i", 0.2821, 0.6876, 0.054], ["Cl", "2i", 0.4104, 0.0982, 0.1349], ["Cl", "2i", 0.417, 0.092, 0.6635], ["Cl", "2i", 0.4724, 0.5106, 0.2618]], "relaxed_in": "r²SCAN+U+rVV10 (U = 2.7 eV on Mo)", "starting_structure": "a calculated one from the Materials Project"}, "ground_state": {"method": "r²SCAN+U+rVV10", "program": "dft", "energy_above_hull_meV_per_atom": 30, "magnetic_order": "antiferromagnetic"}, "notes_on_the_results": {"notes": ["In the calculated order, spins are parallel out to 3.87 Å, and opposed in all of the Mo2–Mo2 pairs at 4.19 Å and in all at 5.36 Å. An element's sites are numbered as they come in the structure. The real crystal's pattern can be another.", "It isn't an altermagnet, since an inversion takes one spin's atoms to the other's, which makes the two spins' bands the same at every k-point. None of the orders that were searched is one.", "The remaining notes are on the crystal's structure and ground state.", "The gap in r²SCAN+U+rVV10 may be too narrow, but a U on Mo or W can also open a gap in a crystal that is really a metal."]}}